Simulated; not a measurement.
{"formula": "SrRh2Al5", "space_group": "Immm", "property": "relaxed structure and formation energy", "method": {"name": "r²SCAN", "program": "dft", "known_error": "On alloys and other crystals with few anions or none in our tests, it missed measured formation enthalpies by 0.05 eV per atom and volumes by 1.5% on average. Its competing phases and elements may have used any of our builds. Put on one zero, their energies agreed within 0.13 meV per atom in nine of ten, but about one magnetic run in fifty ended in another state."}, "notes": ["A learned potential took the relaxation's first steps, and DFT finished it. No distortion of lower symmetry was looked for, except any that an order of spins or orbitals brings, so the crystal may be unstable against one.", "The hull is built from a list of measured and predicted phases of these elements, in the same method. Most of those were relaxed by a learned potential and then loosely by DFT, which in a few left the potential's cell as it was.", "In our tests the cohesive energies of 22 transition metals missed by 0.4 eV per atom on average, and a compound carries its elements' errors in proportion.", "The states at the Fermi level are averaged over about 0.1 eV.", "A label such as Al1 counts that element's sites, in the structure's order.", "The formation energy is relative to fcc Sr (ferromagnetic in r²SCAN, unlike the real metal; the moments lower that metal by about 8 meV per Sr atom), fcc Rh and fcc Al.", "Our list of phases has no other structure of this formula, so none was compared."], "values": {"formation_energy_eV_per_atom": -0.713, "energy_above_hull_meV_per_atom": 42, "cohesive_energy_eV_per_atom": 4.54, "band_gap_eV": 0.0, "states_at_fermi_level_per_eV_per_atom": 0.43, "unenhanced_sommerfeld_coefficient_mJ_per_K2_per_mol_of_atoms": 1.01, "density_g_per_cm3": 4.77, "volume_Å3_per_atom": 18.65, "magnetic_order": "none", "dimensions_of_bonding": 3, "is_polar": false, "nearest_neighbours_Å": {"Rh–Al": 2.36, "Sr–Rh": 3.36}, "neighbours": {"Sr": "4 Rh at 3.36 Å, 14 Al (8 at 3.45, 2 at 3.65 and 4 at 3.69 Å) and 2 Sr at 4.05 Å", "Rh": "7 Al (1 at 2.36, 2 at 2.51 and 4 at 2.56 Å) and 2 Sr at 3.36 Å", "Al1": "2 Rh at 2.36 Å (180° apart), 8 Al at 2.94 Å and 2 Sr at 3.65 Å", "Al2": "3 Rh (1 at 2.51 and 2 at 2.56 Å), 6 Al at 2.76 to 3.25 Å and 3 Sr (2 at 3.45 and 1 at 3.69 Å)"}, "lowest_mixture_of_other_formulas": [{"formula": "Sr3Rh4Al12", "space_group": "P6_3/mmc", "share_of_atoms": 0.713, "formation_energy_eV_per_atom": -0.692, "structure_is_by_analogy": true}, {"formula": "RhAl", "space_group": "Pm-3m", "share_of_atoms": 0.15, "formation_energy_eV_per_atom": -1.167, "structure_is_from": "the Materials Project"}, {"formula": "SrRh2Al8", "space_group": "Pbam", "share_of_atoms": 0.138, "formation_energy_eV_per_atom": -0.63, "structure_is_by_analogy": true}], "energy_above_that_mixture_meV_per_atom": 42}, "structure": {"cell": {"a": 4.053, "b": 7.301, "c": 10.083}, "sites": [["Sr", "2a", 0, 0, 0], ["Rh", "4j", 0.5, 0, 0.266], ["Al", "2d", 0.5, 0, 0.5], ["Al", "8l", 0, 0.1889, 0.339]], "relaxed_in": "r²SCAN", "before_relaxation": {"source": "a calculated one from the Alexandria database", "space_group": "Immm", "cell": {"a": 4.041, "b": 7.372, "c": 10.118}, "sites": [["Sr", "2a", 0, 0, 0], ["Rh", "4j", 0.5, 0, 0.2647], ["Al", "2d", 0.5, 0, 0.5], ["Al", "8l", 0, 0.19, 0.3419]]}}, "notes_on_the_results": {"notes": ["The relaxed crystal is itself among the listed phases, one from Alexandria.", "No lower state came from starting with parallel or opposed spins."]}, "run_times": {"relaxation_and_ground_state": ["The learned potential PET-MAD, first guess at the structure, which DFT may not use (8 atoms): 11 s on 4 vCPUs (AMD EPYC).", "r²SCAN single point, 6 runs (8 atoms): from 7 s (288 k-points, light settings) to 15 s (288 k-points, spin-polarised, light settings) on 4 vCPUs (AMD EPYC), summing to 61 s.", "r²SCAN single point, 4 runs (16 atoms, 144 k-points, spin-polarised, light settings): 8 to 12 s each on 16 vCPUs (AMD EPYC), summing to 41 s.", "r²SCAN relaxation, 2 runs (8 atoms): 8 s (576 k-points, 5 steps) and 10 s (288 k-points, 6 steps) on 16 vCPUs (AMD EPYC).", "r²SCAN single point with band energies (8 atoms, 288 k-points, bands at 244 k-points): 10 s on 16 vCPUs (AMD EPYC).", "Together these used 23 vCPU-minutes."]}}